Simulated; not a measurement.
{"formula": "La2Ni4AuGe3", "space_group": "P-4m2", "property": "Mössbauer parameters", "of": {"nucleus": "197Au"}, "method": {"name": "r²SCAN", "program": "dft", "known_error": "Those of linear gold(I) were 11 to 38% too small, and those of square-planar gold(III) up to 1.9 mm/s off, most of all where the measured one is near zero."}, "notes": ["Spin–orbit coupling is left out, which can move the gradients at and beside Au. In our tests it moved some heavy elements' by next to nothing, and Bi's in Bi₂Se₃ by over half.", "The line was fitted to shifts from −1.47 to +2.45 mm/s, so one outside that range may be further off."], "structure": {"cell": {"a": 4.249, "c": 9.689}, "sites": [["La", "2g", 0, 0.5, 0.2467], ["Ni", "1a", 0, 0, 0], ["Ni", "1b", 0.5, 0.5, 0], ["Ni", "2g", 0, 0.5, 0.6379], ["Au", "1c", 0.5, 0.5, 0.5], ["Ge", "1d", 0, 0, 0.5], ["Ge", "2g", 0, 0.5, 0.8815]], "relaxed_in": "r²SCAN", "starting_structure": "a calculated one from the Alexandria database"}, "values": {"sites": {"Au": {"isomer_shift_mm_per_s": null, "quadrupole_splitting_mm_per_s": 1.63, "Vzz_1e21_V_per_m2": 15.4, "asymmetry": 0, "Vzz_axis": "along c"}}}, "ground_state": {"method": "r²SCAN", "program": "dft", "energy_above_hull_meV_per_atom": 48, "magnetic_order": "none"}, "notes_on_the_results": {"notes": ["The parameters are for atoms at rest. Velocities are for the γ ray of 77.3 keV. The splitting has the sign of eQVzz, for the ground level's tabulated quadrupole moment Q of +547 mb (Stone, IAEA, INDC(NDS)-0833, 2021).", "At Au the isomer shift comes out as +4.50 mm/s.", "By Löwdin's projections in the DFT code, Au's d orbitals hold 9.61 electrons, and dxy + dx²−y² − (dxz + dyz)/2 − dz² is +0.01, with z along the axis of Vzz. These counts move charge from anions to cations, so they compare only between sites with like neighbours, and to about 0.03 electron. A positive imbalance makes Vzz more positive, but uneven p orbitals, which aren't counted, often outweigh it.", "The isomer shift is against a source in Pt, from the density at the nucleus by a straight line that is fitted to the measured shifts of 12 sites. It misses those by nearly a fifth of their range, so the shift isn't given as a value."]}, "run_times": {"this_property": ["r²SCAN single point with electric field gradients (10 atoms, 2,250 k-points): 4.0 min on 4 vCPUs (Intel Xeon).", "r²SCAN single point with electric field gradients on a coarser k-mesh as a check (10 atoms, 1,152 k-points): 2.3 min on 4 vCPUs (Intel Xeon).", "r²SCAN single point (10 atoms, 486 k-points): 78 s on 4 vCPUs (Intel Xeon).", "Together these used 31 vCPU-minutes."]}}